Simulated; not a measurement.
{"formula": "Mn2Sb3Te", "space_group": "Pm", "property": "electric field gradients and quadrupole couplings", "method": {"name": "r²SCAN", "program": "dft", "known_error": "In our tests on 74 crystals, none a known magnet or with a U, 83 quadrupole couplings lay typically 10% from the measured ones, but small ones can be far off, and in four salts with nearly degenerate d orbitals Fe's Mössbauer splittings were mostly 1.6 to 3 times too large."}, "notes": ["The gradients are for atoms at rest. Vzz is the tensor's principal value of largest size. A coupling is the size of eQVzz/h, for the isotope's tabulated quadrupole moment Q (Stone, IAEA, INDC(NDS)-0833, 2021). A site's number counts its element's sites in the structure's order.", "Spin–orbit coupling is left out, which can move the gradients at and beside Sb and Te. In our tests it moved some heavy elements' by next to nothing, and Bi's in Bi₂Se₃ by over half.", "The gradients are those of the magnetic state, whose order, uneven filling of the orbitals or slight distortion can give a site a gradient or an asymmetry that the structure's symmetry forbids. Where it makes a site's atoms differ, the largest is given. An NQR line leaves out the hyperfine field of that order, which would split it.", "The remaining notes are on the crystal's structure and ground state.", "r²SCAN can give a metal moments that are too large, or that the real one lacks, and can choose the wrong order.", "r²SCAN's large moments on Mn made several metals' volumes over 5% too large in our tests."], "caution": "Some of these results are doubtful; see the notes after them.", "structure": {"cell": {"a": 5.606, "b": 3.991, "c": 6.818, "beta": 89.47}, "sites": [["Mn", "1a", 0, 0, 0], ["Mn", "1b", 0.4921, 0.5, 0.4935], ["Sb", "1a", 0.1906, 0, 0.6275], ["Sb", "1a", 0.7976, 0, 0.3691], ["Sb", "1b", 0.7086, 0.5, 0.8543], ["Te", "1b", 0.3039, 0.5, 0.1232]], "relaxed_in": "r²SCAN", "starting_structure": "a calculated one from the Open Quantum Materials Database"}, "values": {"sites": {"Mn1": {"Vzz_1e21_V_per_m2": -1.26, "asymmetry": 0.42, "isotope": "55Mn", "quadrupole_coupling_size_MHz": 10.0, "highest_NQR_line_MHz": 2.91}, "Mn2": {"Vzz_1e21_V_per_m2": -1.4, "asymmetry": 0.03, "isotope": "55Mn", "quadrupole_coupling_size_MHz": 11.1, "highest_NQR_line_MHz": 3.34}, "Sb1": {"Vzz_1e21_V_per_m2": 15.8, "asymmetry": 0.74, "Vzz_axis": "towards a neighbouring Sb", "isotope": "121Sb", "quadrupole_coupling_size_MHz": 208, "highest_NQR_line_MHz": 57.5}, "Sb2": {"Vzz_1e21_V_per_m2": 15.8, "asymmetry": 0.53, "Vzz_axis": "towards a neighbouring Sb", "isotope": "121Sb", "quadrupole_coupling_size_MHz": 207, "highest_NQR_line_MHz": 59.1}, "Sb3": {"Vzz_1e21_V_per_m2": 35.8, "asymmetry": 0.15, "Vzz_axis": "towards a neighbouring Te", "isotope": "121Sb", "quadrupole_coupling_size_MHz": 470, "highest_NQR_line_MHz": 140}, "Te": {"Vzz_1e21_V_per_m2": 25.9, "asymmetry": 0.32}}}, "ground_state": {"method": "r²SCAN", "program": "dft", "energy_above_hull_meV_per_atom": 105, "magnetic_order": "antiferromagnetic", "kind_of_order_is_decided_in_this_method": false}, "notes_on_the_results": {"notes": ["By Löwdin's projections, Sb1's p orbital along the axis of Vzz holds 1.04 electrons, and the two across it 1.29 each on average; Sb2's p orbital along the axis of Vzz holds 1.03 electrons, and the two across it 1.27 each on average; Sb3's p orbital along the axis of Vzz holds 0.89 electrons, and the two across it 1.28 each on average. These counts move charge from anions to cations, so they compare only between sites with like neighbours, and to about 0.03 electron. In our tests such counts followed large changes of a gradient, but not always those of about 10%.", "At Mn1, Mn2 and Te, a coarser mesh of k-points may change the gradient by up to a quarter, or by 0.04 × 10²¹ V/m² where it is small.", "The remaining notes are on the crystal's structure and ground state.", "The magnetic order is undecided, since the lowest states are too close to rank with confidence."]}, "run_times": {"this_property": ["r²SCAN single point with electric field gradients, 2 runs (12 atoms, spin-polarised): 64 s (324 k-points) and 99 s (616 k-points) on 16 vCPUs (AMD EPYC).", "r²SCAN single point (12 atoms, 288 k-points, spin-polarised): 79 s on 16 vCPUs (AMD EPYC).", "Together these used 65 vCPU-minutes."]}}